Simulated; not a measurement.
{"formula": "LuNi", "space_group": "Pnma", "property": "relaxed structure and ground state", "method": {"name": "revPBE", "program": "dft", "in_general": "The crystal is relaxed with density functional theory in a plane-wave PAW code, using revPBE, a GGA functional, with spin. DFT starts from a learned potential's guess (PET-MAD or PET-OMat) where that lies near the starting structure, and from the starting structure too where the guess goes far. A few collinear magnetic orders are tried wherever a moment survives, and the relaxation keeps the starting symmetry unless such an order lowers it. All this is at 0 K, for perfectly ordered crystals, without zero-point energy, spin–orbit coupling, a Hubbard U or long-range dispersion forces."}, "values": {"volume_Å3_per_atom": 19.38, "density_g_per_cm3": 10.01, "formation_energy_eV_per_atom": -0.484, "band_gap_eV": 0.0, "magnetic_order": "none"}, "structure": {"cell": {"a": 7.02, "b": 4.09, "c": 5.4}, "sites": [["Lu", "4c", 0.1795, 0.25, 0.1318], ["Ni", "4c", 0.0362, 0.25, 0.6263]], "relaxed_in": "revPBE", "starting_structure": "a calculated one from the Materials Project", "before_relaxation": {"space_group": "Pnma", "cell": {"a": 6.887, "b": 4.015, "c": 5.297}, "sites": [["Lu", "4c", 0.1798, 0.25, 0.1321], ["Ni", "4c", 0.0355, 0.25, 0.626]]}}, "notes_on_the_results": {"notes": ["Relaxed LuNi: space group Pnma, 8 atoms in the primitive cell, 19.38 Å³ per atom, 10.01 g/cm³", "Neighbours: Lu has 7 Ni at 2.85 to 2.91 Å and 6 Lu (4 at 3.53 and 2 at 3.54 Å). Ni has 2 Ni at 2.51 Å (109° apart) and 7 Lu at 2.85 to 2.91 Å.", "Formation energy: −0.484 eV per atom, from hcp Lu (space group P6_3/mmc) and ferromagnetic fcc Ni (space group Fm-3m).", "Magnetism: no moments. No lower state came from starting with parallel or opposed spins.", "Band gap (revPBE): none, so it is a metal. The density of states at the Fermi level, averaged over about 0.1 eV, is 0.63 per eV per atom."]}, "run_times": {"this_calculation": ["revPBE single point, 11 runs (8 atoms): from 8 s (72 k-points, spin-polarised) to 28 s (210 k-points, spin-polarised, light settings) on 4 vCPUs (AMD EPYC), summing to 2.7 min.", "revPBE single point, 2 runs (16 atoms, spin-polarised, light settings): 11 s (112 k-points) and 24 s (128 k-points) on 16 vCPUs (AMD EPYC).", "revPBE relaxation (8 atoms, 280 k-points, 6 steps): 16 s on 4 vCPUs (AMD EPYC).", "revPBE single point with band energies (8 atoms, 280 k-points, bands at 250 k-points): 26 s on 4 vCPUs (AMD EPYC).", "Together these used 23 vCPU-minutes."]}}